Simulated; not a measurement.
{"formula": "Hf3Co2Ir", "space_group": "Cmmm", "property": "relaxed structure and formation energy", "method": {"name": "r²SCAN", "program": "dft", "known_error": "On magnetic metals in our tests, it missed measured formation enthalpies by 0.08 eV per atom and volumes by 2% on average. Its competing phases and elements may have used any of our builds. Put on one zero, their energies agreed within 0.13 meV per atom in nine of ten, but about one magnetic run in fifty ended in another state."}, "notes": ["A learned potential took the relaxation's first steps, and DFT finished it. No distortion of lower symmetry was looked for, except any that an order of spins or orbitals brings, so the crystal may be unstable against one.", "The values with spin–orbit coupling rest on a further run, with no atom moved and the spins started along c. All the others leave it out.", "The hull is built from a list of measured and predicted phases of these elements, in the same method. Most of those were relaxed by a learned potential and then loosely by DFT, which in a few left the potential's cell as it was.", "In our tests the cohesive energies of 22 transition metals missed by 0.4 eV per atom on average, and a compound carries its elements' errors in proportion.", "The states at the Fermi level are averaged over about 0.1 eV.", "A label such as Hf1 counts that element's sites, in the structure's order.", "The formation energy is relative to hcp Hf, ferromagnetic fcc Co (lower in r²SCAN than its usual form) and fcc Ir.", "Our list of phases has no other structure of this formula, so none was compared.", "r²SCAN puts the magnetic metals Cr, Fe and Co too low in energy beside many of their compounds, so one that has been made can seem unstable, most of all where that element is among its competing phases. In our tests, the formation energies of CoSb, Co₂P, Zr₂Co, HfCo₂, FeGe, FeSi and Cr₃Si lay about 0.1 to 0.2 eV per atom above measured ones, but those of Pt's alloys with Cr or Fe (CrPt₃, FePt, FePt₃ and Fe₃Pt) lay about as far below.", "r²SCAN can give a metal moments that are too large, or that the real one lacks, and can choose the wrong order."], "values": {"formation_energy_eV_per_atom": -0.636, "energy_above_hull_meV_per_atom": 0, "cohesive_energy_eV_per_atom": 6.58, "band_gap_eV": 0.0, "states_at_fermi_level_per_eV_per_atom": 0.47, "unenhanced_sommerfeld_coefficient_mJ_per_K2_per_mol_of_atoms": 1.11, "density_g_per_cm3": 14.17, "volume_Å3_per_atom": 16.52, "magnetic_order": "ferromagnetic", "kind_of_order_is_decided_in_this_method": true, "net_moment_μB_per_formula_unit": 2.71, "formation_energy_with_spin_orbit_eV_per_atom": -0.646, "band_gap_with_spin_orbit_eV": 0.0, "states_at_fermi_level_with_spin_orbit_per_eV_per_atom": 0.46, "dimensions_of_bonding": 3, "is_polar": false, "nearest_neighbours_Å": {"Hf–Co": 2.75, "Hf–Ir": 2.78}, "neighbours": {"Hf1": "4 Co at 2.77 Å, 4 Ir at 2.78 Å and 6 Hf at 3.23 Å", "Hf2": "6 Co (2 at 2.75 and 4 at 2.78 Å), 2 Ir at 2.82 Å and 6 Hf (2 at 3.13 and 4 at 3.23 Å)", "Co": "8 Hf (2 at 2.75, 2 at 2.77 and 4 at 2.78 Å), 2 Ir at 3.19 Å and 4 Co (2 at 3.22 and 2 at 3.23 Å)", "Ir": "8 Hf (4 at 2.78 and 4 at 2.82 Å), 4 Co at 3.19 Å and 2 Ir at 3.23 Å"}, "lowest_mixture_of_other_formulas": [{"formula": "Hf2CoIr", "space_group": "Fm-3m", "share_of_atoms": 0.667, "formation_energy_eV_per_atom": -0.741, "structure_is_from": "the Materials Project"}, {"formula": "HfCo", "space_group": "Pm-3m", "share_of_atoms": 0.333, "formation_energy_eV_per_atom": -0.412, "structure_is_from": "the Materials Project"}], "energy_above_that_mixture_meV_per_atom": -5}, "structure": {"cell": {"a": 4.524, "b": 13.581, "c": 3.226}, "sites": [["Hf", "2a", 0, 0, 0], ["Hf", "4i", 0, 0.3297, 0], ["Co", "4j", 0, 0.1657, 0.5], ["Ir", "2c", 0.5, 0, 0.5]], "relaxed_in": "r²SCAN", "before_relaxation": {"source": "a calculated one from the Alexandria database", "space_group": "Cmmm", "cell": {"a": 4.509, "b": 13.477, "c": 3.257}, "sites": [["Hf", "2a", 0, 0, 0], ["Hf", "4i", 0, 0.3293, 0], ["Co", "4j", 0, 0.1657, 0.5], ["Ir", "2c", 0.5, 0, 0.5]]}}, "run_times": {"relaxation_and_ground_state": ["The learned potential PET-OMat, first guess at the structure, which DFT may not use (6 atoms): 9 s on 4 vCPUs (AMD EPYC).", "r²SCAN single point, 7 runs (6 atoms): from 10 s (105 k-points, spin-polarised) to 33 s (864 k-points, spin-polarised) on 4 vCPUs (AMD EPYC), summing to 2.1 min.", "r²SCAN single point, 11 runs (12 atoms, spin-polarised): from 13 s (216 k-points, light settings) to 37 s (432 k-points) on 16 vCPUs (AMD EPYC), summing to 3.1 min.", "r²SCAN relaxation, 4 runs (spin-polarised): from 16 s (6 atoms, 384 k-points, 6 steps) to 36 s (12 atoms, 432 k-points, 4 steps) on 16 vCPUs (AMD EPYC), summing to 1.8 min.", "r²SCAN single point with band energies (6 atoms, 864 k-points, bands at 359 k-points, spin-polarised): 17 s on 16 vCPUs (AMD EPYC).", "r²SCAN single point with density of states (6 atoms, 243 k-points, 1,944-point k-mesh for the density of states, spin-polarised): 9 s on 16 vCPUs (AMD EPYC).", "r²SCAN+SOC single point with density of states (6 atoms, 243 k-points, 1,944-point k-mesh for the density of states): 44 s on 16 vCPUs (AMD EPYC).", "Together these used 1.8 vCPU-hours."]}}